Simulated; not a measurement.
{"title": "A matched pair for the selective deposition of HfO₂: Hf(NEtMe)₄, with SiMe₂(NMe₂)₂ as the inhibitor, on Ru(0001) and on HfO₂", "precursor": "Hf(NEtMe)₄ [tetrakis(ethylmethylamido)hafnium]", "inhibitor": "SiMe₂(NMe₂)₂ [bis(dimethylamino)dimethylsilane]", "co-reactant": "H₂O [water]", "series": ["Selective deposition: each precursor, after SiMe₂(NMe₂)₂ [bis(dimethylamino)dimethylsilane], on two surfaces. The first is bare Ru(0001), and the second is amorphous HfO₂ with 6.7 OH per nm²", "Selective deposition: Hf(NEtMe)₄ [tetrakis(ethylmethylamido)hafnium], after each inhibitor, on two surfaces. The first is bare Ru(0001), and the second is amorphous HfO₂ with 6.7 OH per nm²"], "method": "Plane-wave PAW DFT, on periodic slabs. Learned potentials quenched any glass and proposed the poses and paths, and r²SCAN+rVV10 refined the lowest, so it gives the structures, bond lengths and charges. The other functionals' energies are single points on those structures, with hybrids only where the slab has a gap. A lower pose or path may exist, and only a few sorts of first reaction were searched. On a layer those were up to three sorts at what is left of the surface, and one attack on the inhibitor.", "known_errors": "Such calculations failed our test of whether they predict a measured selectivity. A kinetic rule, which we fixed beforehand, turned their energies into a call of growth on one surface, on the other, or with no selectivity. It was right for 22 of 50 published cases (44%), where always saying “no selectivity” is right for 25. Of the 25 selective cases it got 6 and had 3 backwards, and it called 9 of the other 25 selective. Where all the functionals agreed it was right for 19 of 38. On 24 further cases it got 11, as does that same guess. This tests the slabs, the energies and that rule together, and says nothing of any one energy's accuracy. The simpler comparisons of rates that are given here weren't tested themselves, and neither they nor the methods' agreement should be read as a forecast of whether or where a film grows. Each surface is one small, ideal patch, which is taken to stay as it is. A rate is that of the most reactive site that was found, however scarce, so a face with few such sites can seem as reactive as one with many. Steps, grain boundaries, dirt, later reactions, the precursor's decomposition in the gas and the growth of nuclei are left out, so a ratio of first steps' rates isn't a film's selectivity. This method's transition states missed our check against measurements: r²SCAN+rVV10 put 18 of 19, mostly of small molecules on silicon and metals, lower against the gas than experiments do, and was off by 0.38 eV on average (76% of their mean size, or 3.7 decades in a rate at 250 °C), and rev-vdW-DF2 by 0.30 eV (59%). A second check judged r²SCAN+rVV10's mean errors by pass marks that we fixed beforehand. Its measurements are mostly of small molecules, and its desorptions mostly of weakly bound ones, near 200 K. The 55 free-energy barriers to desorption from metals were 22% off, mostly too high, which passes, but is no better than guessing one value for all (rev-vdW-DF2 was 30% off, mostly too low, and misses). Without Au and Ag r²SCAN+rVV10's error is 32%, which would miss. The 31 on bare oxides and graphite were 18% off, which passes (rev-vdW-DF2 was 29% off, and misses). The 20 prefactors of desorption were 1.5 decades off, mostly too high, which only just passes, but is no better than guessing one value for all. The 16 free-energy barriers to a first reaction on metals were 26% off, mostly too low, which misses (rev-vdW-DF2 was 26% off, mostly too low, and misses). The 14 free-energy barriers to a layer's decomposition on metals were 51% off, mostly too high, which misses, and is no better than guessing one value for all (rev-vdW-DF2 was 50% off, and misses). The worst was four times too high, in a perfect layer that left its fragments no free site, and 3 more layers gave no value. The 10 chances that a precursor reacts at a collision were 4.2 decades off, too high in 8, which misses, and is no better than guessing one value for all (rev-vdW-DF2 was 4.0 decades off, too high in 8, and misses). About half of those references are our estimates from the dose that saturates a face, whereas the calculation is for its best site. The 12 chances that H₂ or CH₄ reacts at a collision with a metal were 1.6 decades off, too high in 12, which passes (rev-vdW-DF2 was 1.0 decades off, too high in 10, and passes). The 43 full layers' densities were 27% off, which misses. On metals the outcome was right for 42 of 43 molecules that react on heating, and 18 of 27 that leave whole, which misses. Another 5 of its slowest cases hadn't ended. No rate was checked for a precursor of Mo, Ru or Hf, on a native oxide, or for any precursor on a layer.", "definitions": "Energies are electronic ones, in eV, with no zero-point term. A binding energy, a top and a reaction energy count from the surface and the molecule apart, and are negative where they lie lower. A reaction's top is its highest saddle, or what stands in for one, and its products may lie higher still. Its barrier is that top above the whole molecule's bound state, as it's given. No barrier was searched between that state and the gas or a path's start, so the desorption barrier is taken as the binding's size. A reaction's values are those of the site where its path was followed, and its product may lie lower at another. A table of the fastest reaction's rates takes each method's own fastest at each temperature. But on a layer each reaction's way in from the gas was followed too, and gives the top where it's the harder step. A layer's loss counts from the intact layer, with any co-reactant apart. It's that of one of the better-held molecules, so a weaker one may go sooner, and the last ones later. A method that has no value for it is given r²SCAN+rVV10's in the fates. Those and the uptakes are a freshly dosed layer's, before any co-reactant. A star marks what is bound to the surface, and ·H a molecule or ligand that has taken up a hydrogen.", "rates": {"about": "Rates are by transition-state theory, from each named method's energies on r²SCAN+rVV10's structures, with a value for each temperature. The spread is the range of the methods' logarithms. rev-vdW-DF2 and optB88-vdW are close kin, so their agreement shows little. Gases are ideal, with their translation, rigid rotation, symmetry number and spin. Calculated vibrations are r²SCAN+rVV10's harmonic ones, of the whole molecule and of the surface's light atoms that it engages. A small imaginary one counts as real, and any under 50 cm⁻¹ is raised to that. Estimated vibrations come from a rule of ours, which turns a gas's rigid motions into soft vibrations and is fitted to calculated ones, so their prefactors are only typical ones. On 919 calculated states, most of them outside that fit, it misses the free energy's thermal part by 12% on average (about 13-fold in a rate at 280 °C), and by far more with bulky ligands, so it's shifted to match a like calculated state where there is one. For a bulky precursor that is bonded or reacting on an insulator's layer, that shift instead comes from fits of ours to how tightly its structure is held, made on about 4,000 calculated states. With each face left out in turn, they miss those states' thermal part by 5% on average (about threefold in a rate at 250 °C). They're less sure in the most crowded states, and at a top that is no saddle. On a conductor's layer the same fits are used, and are less sure, since they were made on insulators. They're corrected there by half of their mean miss on the clean face, for that precursor or else for others. Every site is taken to cover 0.2 nm², to match the calculated one, to ignore its neighbours and to trap each molecule that strikes it while it's empty. Desorption follows from that by detailed balance. “At once” marks a constant over kT/h, about 10¹³ s⁻¹, where this theory fails and no spread is given. A reaction's rate is how fast an unreacted site is converted for good, if that were its only reaction. A product can fall back until its by-product leaves, or until a further step uses it up, which is assumed to take a second. Only the time that a site spends unreacted is counted, so a rate can exceed that step's. A layer's group that leaves as a molecule counts as lost only once it's in the gas. An H atom that splits off an arriving molecule on a metal is assumed not to return. The rate includes the wait for a molecule, so it can't exceed the collisions, and methods that all reach that limit may still differ on the barrier. Tunnelling, other conformers and a weakly bound molecule's free gliding are left out, so the spread isn't the whole error. These are single steps on an ideal face, and not rates of growth.", "celsius": [150, 250, 350], "pressures_Pa": {"precursor": 10, "inhibitor": 100, "co-reactant": 100}}, "surfaces": {"Ru(0001)": {"is": "bare Ru(0001)", "work_function_eV": {"r²SCAN+rVV10": 5.15}}, "HfO₂": {"is": "amorphous HfO₂ with 6.7 OH per nm²", "note": "This is one patch of 1.2 nm² of one glass, whose sites differ from each other and from other patches'.", "slab's_band_edges_from_the_vacuum_eV": {"r²SCAN+rVV10": {"highest_filled": -5.69, "lowest_empty": -1.4}, "HSE06-D3(BJ)": {"highest_filled": -6.39, "lowest_empty": -1.07}}}}, "precursor_on_the_clean_surfaces": {"Ru(0001)": {"cell": "1.01 nm², 64 atoms before the gas, 3×3 k-points and 510 eV", "doubts": ["Some of these results are doubtful; see the notes after them."], "whole_molecule": {"held_by": "3 bonds between its Hf and the face's Ru and 3 bonds between its N and the face's Ru", "shortest_distances_Å": {"its Hf to the face's Ru": 2.86, "its N to the face's Ru": 2.24}, "its_most_stretched_bond": "Hf–N, by 5%", "bader_charge_of_the_bound_molecule_e": 0.02, "binding_energy_eV": {"r²SCAN+rVV10": -3.86, "rev-vdW-DF2": -3.09, "optB88-vdW": -3.1, "spread": "0.77 eV (20%)"}, "vibrations": "calculated", "desorption": {"log10_prefactor_per_second_at_250_C": 23.8, "log10_rate_constant_per_second": {"r²SCAN+rVV10": [-22.4, -13.5, -7.6], "rev-vdW-DF2": [-13.2, -6.1, -1.3], "optB88-vdW": [-13.3, -6.2, -1.4], "spread": [9.2, 7.4, 6.3]}}}, "fastest_reaction_by_r²SCAN+rVV10_at_250_C": {"equation": "Hf(NEtMe)₄ → C₁₂H₃₁HfN₄* + H*, by C–H scission", "doubts": ["Some of these results are doubtful; see the notes after them."], "sort": "scission of one of its C–H bonds", "lengths_at_its_top_Å": {"C–H, parting": 1.52}, "bader_charge_of_the_gas's_atoms_at_its_end_e": -0.46, "barrier_eV": {"r²SCAN+rVV10": 0.4, "rev-vdW-DF2": 0.39, "optB88-vdW": 0.47, "spread": "0.08 eV (20%)"}, "top_eV": {"r²SCAN+rVV10": -3.46, "rev-vdW-DF2": -2.7, "optB88-vdW": -2.62, "spread": "0.84 eV (24%)"}, "vibrations": "calculated", "log10_prefactor_per_second_at_250_C": 13.1, "notes_on_the_results": {"doubts": ["On its path the molecule comes near its periodic image, so the values include that contact."]}}, "log10_rate_of_the_fastest_reaction_per_site_per_second": {"r²SCAN+rVV10": [4.1, 4.1, 4.0], "rev-vdW-DF2": [4.1, 4.1, 4.0], "optB88-vdW": [4.1, 4.1, 4.0], "spread": [0.0, 0.0, 0.0]}, "other_reactions": [{"equation": "Hf(NEtMe)₄ → Hf(NEtMe)₃* + NEtMe*", "doubts": ["Some of these results are doubtful; see the notes after them."], "r²SCAN+rVV10": {"top_eV": -3.25}, "notes_on_the_results": {"doubts": ["At 250 °C its product mostly falls back.", "Its top is a saddle that a separate search of ours found, and wasn't converged again here.", "On its path the molecule comes near its periodic image, so the values include that contact."]}}], "notes_on_the_results": {"doubts": ["The bound molecule comes within 2.4 Å of its periodic image, so its energy includes that contact."]}}, "HfO₂": {"cell": "1.19 nm², 105 atoms before the gas, 1×1 k-points and 540 eV", "doubts": ["Some of these results are doubtful; see the notes after them."], "whole_molecule": {"held_by": "1 bond between its Hf and the face's O, 1 bond between its N and the face's Hf and 1 hydrogen bond between its N and the face's H", "shortest_distances_Å": {"its Hf to the face's O": 2.15, "its N to the face's Hf": 2.41, "its N to the face's H": 1.9}, "its_most_stretched_bond": "Hf–N, by 13%", "bader_charge_of_the_bound_molecule_e": 0.06, "binding_energy_eV": {"r²SCAN+rVV10": -2.19, "rev-vdW-DF2": -1.8, "optB88-vdW": -2.23, "HSE06-D3(BJ)": -2.26, "ωB97M-V": -2.36, "spread": "0.56 eV (26%)"}, "vibrations": "calculated", "desorption": {"log10_prefactor_per_second_at_250_C": 23.3, "log10_rate_constant_per_second": {"r²SCAN+rVV10": [-1.6, 3.2, 6.4], "rev-vdW-DF2": [3.2, 7.0, 9.6], "optB88-vdW": [-2.0, 2.9, 6.1], "HSE06-D3(BJ)": [-2.3, 2.6, 5.9], "ωB97M-V": [-3.5, 1.6, 5.1], "spread": [6.7, 5.4, 4.5]}}}, "fastest_reaction_by_r²SCAN+rVV10_at_250_C": {"equation": "O–H* + Hf(NEtMe)₄ → O–Hf(NEtMe)₃* + HNEtMe", "doubts": ["Some of these results are doubtful; see the notes after them."], "sort": "exchange of its NEtMe with the face's O–H", "lengths_at_its_top_Å": {"O–H, parting": 1.12, "H–N, forming": 1.46, "Hf–O, forming": 2.67}, "barrier_eV": {"r²SCAN+rVV10": 0.04, "rev-vdW-DF2": 0.04, "optB88-vdW": 0.05, "HSE06-D3(BJ)": 0.07, "ωB97M-V": 0.11, "spread": "0.07 eV"}, "top_eV": {"r²SCAN+rVV10": -2.16, "rev-vdW-DF2": -1.76, "optB88-vdW": -2.18, "HSE06-D3(BJ)": -2.19, "ωB97M-V": -2.25, "spread": "0.49 eV (23%)"}, "reaction_energy_with_the_by_product_in_the_gas_eV": {"r²SCAN+rVV10": -2.32, "rev-vdW-DF2": -1.95, "optB88-vdW": -2.33, "HSE06-D3(BJ)": -2.55, "ωB97M-V": -2.5, "spread": "0.60 eV (26%)"}, "vibrations": "calculated", "log10_prefactor_per_second_at_250_C": 12.3, "notes_on_the_results": {"doubts": ["On its path the molecule comes near its periodic image, so the values include that contact."]}}, "log10_rate_of_the_fastest_reaction_per_site_per_second": {"r²SCAN+rVV10": [4.1, 4.1, 4.0], "rev-vdW-DF2": [4.1, 4.1, 4.0], "optB88-vdW": [4.1, 4.1, 4.0], "HSE06-D3(BJ)": [4.1, 4.1, 4.0], "ωB97M-V": [4.1, 4.1, 4.0], "spread": [0.0, 0.0, 0.0]}, "other_reactions": [{"equation": "Hf(NEtMe)₄ → HfC₁₂H₃₂N₄(H)*, with what it took from the face in brackets", "doubts": ["Its top is the highest structure on the lowest way through all that DFT's search calculated, and may be no true saddle."], "r²SCAN+rVV10": {"top_eV": -2.16}}, {"equation": "Hf(NEtMe)₄ → Hf(NEtMe)₃* + NEtMe*", "notes_on_the_results": {"doubts": ["At 250 °C its product mostly falls back."]}}], "notes_on_the_results": {"doubts": ["The bound molecule comes within 2.6 Å of its periodic image, so its energy includes that contact.", "The face has rearranged under the bound molecule, in that 1 of its Hf–O bonds parted. The binding includes that, and no barrier to it was searched for."]}}}, "inhibitor_on_the_clean_surfaces": {"Ru(0001)": {"cell": "1.01 nm², 64 atoms before the gas, 3×3 k-points and 510 eV", "whole_molecule": {"held_by": "2 bonds between its N and the face's Ru", "shortest_distances_Å": {"its N to the face's Ru": 2.3}, "its_most_stretched_bond": "Si–N, by 4%", "bader_charge_of_the_bound_molecule_e": 0.05, "binding_energy_eV": {"r²SCAN+rVV10": -2.08, "rev-vdW-DF2": -1.63, "optB88-vdW": -1.66, "spread": "0.45 eV (22%)"}, "vibrations": "calculated", "desorption": {"log10_prefactor_per_second_at_250_C": 20.5, "log10_rate_constant_per_second": {"r²SCAN+rVV10": [-3.6, 1.0, 4.1], "rev-vdW-DF2": [1.7, 5.3, 7.8], "optB88-vdW": [1.4, 5.0, 7.5], "spread": [5.3, 4.3, 3.7]}}}, "fastest_reaction_by_r²SCAN+rVV10_at_250_C": {"equation": "SiMe₂(NMe₂)₂ → C₆H₁₇N₂Si* + H*, by C–H scission", "doubts": ["Some of these results are doubtful; see the notes after them."], "sort": "scission of one of its C–H bonds", "lengths_at_its_top_Å": {"C–H, parting": 1.42}, "bader_charge_of_the_gas's_atoms_at_its_end_e": -0.55, "barrier_eV": {"r²SCAN+rVV10": 0.23, "rev-vdW-DF2": 0.26, "optB88-vdW": 0.39, "spread": "0.16 eV (70%)"}, "top_eV": {"r²SCAN+rVV10": -1.84, "rev-vdW-DF2": -1.37, "optB88-vdW": -1.27, "spread": "0.57 eV (31%)"}, "reaction_energy_eV": {"r²SCAN+rVV10": -2.75, "rev-vdW-DF2": -2.23, "optB88-vdW": -2.15, "spread": "0.60 eV (22%)"}, "vibrations": "calculated", "log10_prefactor_per_second_at_250_C": 12.3, "notes_on_the_results": {"doubts": ["Its reaction energy is that of a lower form of the product, to which no way was calculated."]}}, "log10_rate_of_the_fastest_reaction_per_site_per_second": {"r²SCAN+rVV10": [5.3, 5.3, 5.2], "rev-vdW-DF2": [5.3, 5.3, 5.2], "optB88-vdW": [5.3, 5.3, 5.2], "spread": [0.0, 0.0, 0.0]}, "other_reactions": [{"equation": "SiMe₂(NMe₂)₂ → SiMe₂(NMe₂)* + NMe₂*", "r²SCAN+rVV10": {"top_eV": -1.46, "reaction_energy_eV": -2.41}, "notes_on_the_results": {"doubts": ["At 250 °C its product mostly falls back."]}}]}, "HfO₂": {"cell": "1.19 nm², 105 atoms before the gas, 1×1 k-points and 540 eV", "whole_molecule": {"held_by": "1 bond between its N and the face's Hf", "shortest_distances_Å": {"its N to the face's Hf": 2.64}, "its_most_stretched_bond": "Si–N, by 5%", "bader_charge_of_the_bound_molecule_e": 0.03, "binding_energy_eV": {"r²SCAN+rVV10": -1.23, "rev-vdW-DF2": -0.95, "optB88-vdW": -1.27, "HSE06-D3(BJ)": -1.35, "ωB97M-V": -1.39, "spread": "0.44 eV (36%)"}, "vibrations": "calculated", "desorption": {"log10_prefactor_per_second_at_250_C": 19.9, "log10_rate_constant_per_second": {"r²SCAN+rVV10": [6.8, 9.3, 11.0], "rev-vdW-DF2": [10.1, 12.0, "at once"], "optB88-vdW": [6.4, 9.0, 10.7], "HSE06-D3(BJ)": [5.3, 8.1, 10.0], "ωB97M-V": [5.0, 7.8, 9.7], "spread": [5.1, 4.2, null]}}}, "fastest_reaction_by_r²SCAN+rVV10_at_250_C": {"equation": "O–H* + SiMe₂(NMe₂)₂ → O–SiMe₂(NMe₂)* + HNMe₂", "sort": "exchange of its NMe₂ with the face's O–H", "lengths_at_its_top_Å": {"O–H, parting": 1.02, "H–N, forming": 1.61, "Si–O, forming": 2.42}, "barrier_eV": {"r²SCAN+rVV10": 0.66, "rev-vdW-DF2": 0.56, "optB88-vdW": 0.65, "HSE06-D3(BJ)": 0.81, "ωB97M-V": 0.82, "spread": "0.26 eV (39%)"}, "top_eV": {"r²SCAN+rVV10": -0.57, "rev-vdW-DF2": -0.39, "optB88-vdW": -0.61, "HSE06-D3(BJ)": -0.54, "ωB97M-V": -0.57, "spread": "0.22 eV (39%)"}, "reaction_energy_with_the_by_product_in_the_gas_eV": {"r²SCAN+rVV10": -1.39, "rev-vdW-DF2": -1.27, "optB88-vdW": -1.4, "HSE06-D3(BJ)": -1.47, "ωB97M-V": -1.35, "spread": "0.20 eV (14%)"}, "desorption_barrier_of_the_by_product_eV": {"r²SCAN+rVV10": 0.76, "rev-vdW-DF2": 0.74, "optB88-vdW": 0.87, "HSE06-D3(BJ)": 0.85, "ωB97M-V": 0.75, "spread": "0.13 eV (17%)"}, "vibrations": "calculated", "log10_prefactor_per_second_at_250_C": 11.0}, "log10_rate_of_the_fastest_reaction_per_site_per_second": {"r²SCAN+rVV10": [1.9, 0.8, 0.1], "rev-vdW-DF2": [-0.2, -0.9, -1.3], "optB88-vdW": [2.4, 1.2, 0.4], "HSE06-D3(BJ)": [1.3, 0.6, -0.1], "ωB97M-V": [1.3, 0.8, 0.0], "spread": [2.6, 2.1, 1.7]}, "other_reactions": [{"equation": "SiMe₂(NMe₂)₂ → SiMe₂(NMe₂)* + NMe₂*", "doubts": ["Some of these results are doubtful; see the notes after them."], "r²SCAN+rVV10": {"top_eV": 0.13, "reaction_energy_eV": -0.83}, "notes_on_the_results": {"doubts": ["At 250 °C its product mostly falls back.", "Its reaction energy is that of a lower form of the product, to which no way was calculated."]}}]}}, "inhibitor_layers": {"Ru(0001)": {"form": "a layer of SiC₆H₁₇N₂ from SiMe₂(NMe₂)₂, held by C–Ru and N–Ru bonds (SiMe₂(NMe₂)₂ → SiC₆H₁₇N₂* + ½ H₂)", "molecules_in_the_cell": 3, "molecules_per_nm2": 1.9, "height_Å": 5.5, "bonds_to_the_face": {"C–Ru": {"for_each_molecule": 1.7, "mean_Å": 2.22}, "N–Ru": {"for_each_molecule": 1.3, "mean_Å": 2.29}}, "share_of_the_face_hidden_from_above": 0.93, "widest_opening_from_above_Å": 1.3, "widest_opening_with_one_missing_Å": 5.4, "energy_of_adding_the_first_eV": {"r²SCAN+rVV10": -2.2, "rev-vdW-DF2": -1.79, "optB88-vdW": -1.77, "spread": "0.43 eV (20%)"}, "loss_by_heat": {"equation": "C₆H₁₇N₂Si* → CH₂* + C₅H₁₅N₂Si*", "doubts": ["Only the scission of one of each molecule's Si–C bonds was searched. Its other bonds may part far sooner.", "Some of these results are doubtful; see the notes after them."], "top_eV": {"r²SCAN+rVV10": 0.22, "rev-vdW-DF2": 0.22, "optB88-vdW": 0.38, "spread": "0.16 eV (73%)"}, "reaction_energy_eV": {"r²SCAN+rVV10": -0.59, "rev-vdW-DF2": -0.53, "optB88-vdW": -0.32, "spread": "0.27 eV (46%)"}, "vibrations": "calculated and estimated", "log10_rate_of_crossing_its_top_per_molecule_per_second": {"r²SCAN+rVV10": [10.8, 11.1, 11.4], "rev-vdW-DF2": [10.8, 11.2, 11.4], "optB88-vdW": [8.9, 9.6, 10.1], "spread": [1.9, 1.6, 1.3]}, "notes_on_the_results": {"doubts": ["By r²SCAN+rVV10 at 250 °C its product mostly falls back, so its rate of crossing is an upper limit on its decomposing by this path.", "In C₆H₁₇N₂Si* → CH₂* + C₅H₁₅N₂Si* nothing was followed to the gas. Its products were reached by no joined path, and may still lie far above their lowest places. So the molecule may decompose nearly as fast as it crosses that top.", "Its reaction energy is that of a lower form of the product, to which no way was calculated."]}}, "loss_by_H₂O": {"equation": "C₆H₁₇N₂Si* + H₂O → SiMe₂(NMe₂)₂ + OH*", "doubts": ["Some of these results are doubtful; see the notes after them."], "top_eV": {"r²SCAN+rVV10": 0.38, "rev-vdW-DF2": 0.51, "optB88-vdW": 0.49, "spread": "0.13 eV (34%)"}, "reaction_energy_with_the_by_product_in_the_gas_eV": {"r²SCAN+rVV10": 0.78, "rev-vdW-DF2": 0.56, "optB88-vdW": 0.63, "spread": "0.22 eV (28%)"}, "vibrations": "calculated", "log10_rate_per_molecule_per_second": {"r²SCAN+rVV10": [-1.4, -0.7, -0.3], "rev-vdW-DF2": [-3.0, -2.0, -1.3], "optB88-vdW": [-2.7, -1.8, -1.1], "spread": [1.6, 1.3, 1.0]}, "notes_on_the_results": {"doubts": ["The layer is crowded, in that its weakest molecule gains 1.4 eV less than a lone one in r²SCAN+rVV10. Any one molecule's loss can relieve that, so a fast loss may only thin the layer."]}}}, "HfO₂": {"form": "a layer of SiC₄H₁₂N from SiMe₂(NMe₂)₂, held by Si–O bonds, in place of some of the face's H (SiMe₂(NMe₂)₂ + H* → SiC₄H₁₂N* + C₂H₇N)", "molecules_in_the_cell": 2, "molecules_per_nm2": 1.7, "height_Å": 3.8, "bonds_to_the_face": {"Si–O": {"for_each_molecule": 1.0, "mean_Å": 1.63}}, "hydrogen_bonds": {"the face's O–H to its N": {"for_each_molecule": 1.0, "mean_Å": 1.73}}, "share_of_the_face_hidden_from_above": 0.65, "widest_opening_from_above_Å": 3.9, "widest_opening_with_one_missing_Å": 8.4, "face's_protons_left_in_the_cell": {"O–H": 6}, "energy_of_adding_the_first_eV": {"r²SCAN+rVV10": -1.39, "rev-vdW-DF2": -1.26, "optB88-vdW": -1.4, "HSE06-D3(BJ)": -1.47, "ωB97M-V": -1.35, "spread": "0.21 eV (15%)"}, "loss_by_heat": {"equation": "C₄H₁₂NOSi* + H* → C₄H₁₃NOSi", "top_eV": {"r²SCAN+rVV10": 1.0, "rev-vdW-DF2": 1.06, "optB88-vdW": 1.05, "HSE06-D3(BJ)": 1.04, "ωB97M-V": 0.95, "spread": "0.11 eV (11%)"}, "note": "In r²SCAN+rVV10 its top is crossed far faster than this, and the rate is set by the escape of what leaves.", "reaction_energy_with_the_by_product_adsorbed_eV": {"r²SCAN+rVV10": 0.96, "rev-vdW-DF2": 1.02, "optB88-vdW": 0.99, "HSE06-D3(BJ)": 0.99, "ωB97M-V": 0.86, "spread": "0.16 eV (17%)"}, "reaction_energy_with_the_by_product_in_the_gas_eV": {"r²SCAN+rVV10": 2.64, "rev-vdW-DF2": 2.44, "optB88-vdW": 2.71, "HSE06-D3(BJ)": 2.67, "ωB97M-V": 2.68, "spread": "0.27 eV (10%)"}, "vibrations": "calculated", "log10_rate_per_molecule_per_second": {"r²SCAN+rVV10": [-11.4, -5.6, -1.7], "rev-vdW-DF2": [-9.0, -3.6, 0.0], "optB88-vdW": [-12.2, -6.2, -2.2], "HSE06-D3(BJ)": [-11.7, -5.9, -1.9], "ωB97M-V": [-11.9, -6.0, -2.0], "spread": [3.2, 2.6, 2.2]}}, "loss_by_H₂O": {"equation": "C₄H₁₂NOSi* + H₂O → C₄H₁₃NOSi + OH*", "top_eV": {"r²SCAN+rVV10": -0.08, "rev-vdW-DF2": -0.01, "optB88-vdW": -0.1, "HSE06-D3(BJ)": 0.02, "ωB97M-V": -0.02, "spread": "0.12 eV"}, "note": "In r²SCAN+rVV10 its top is crossed far faster than this, and the rate is set by the escape of what leaves.", "reaction_energy_with_the_by_product_adsorbed_eV": {"r²SCAN+rVV10": -0.1, "rev-vdW-DF2": -0.01, "optB88-vdW": -0.12, "HSE06-D3(BJ)": -0.01, "ωB97M-V": -0.11, "spread": "0.11 eV (110%)"}, "reaction_energy_with_the_by_product_in_the_gas_eV": {"r²SCAN+rVV10": 0.99, "rev-vdW-DF2": 0.94, "optB88-vdW": 1.13, "HSE06-D3(BJ)": 1.14, "ωB97M-V": 1.01, "spread": "0.20 eV (20%)"}, "vibrations": "calculated", "log10_rate_per_molecule_per_second": {"r²SCAN+rVV10": [-3.0, -0.9, 0.6], "rev-vdW-DF2": [-2.5, -0.4, 0.9], "optB88-vdW": [-4.8, -2.3, -0.6], "HSE06-D3(BJ)": [-4.9, -2.4, -0.7], "ωB97M-V": [-3.3, -1.1, 0.4], "spread": [2.4, 2.0, 1.6]}}}}, "precursor_on_a_full_layer": {"Ru(0001)": {"note": "These take the layer as given, though r²SCAN+rVV10 doesn't show it to stay at 150 or 250 or 350 °C.", "cell": "1.57 nm², with 178 atoms in the slab and its layer, 2×2 k-points and a cutoff of 510 eV", "whole_molecule": {"held_by": "no bond or hydrogen bond, going by distances", "shortest_distances_Å": {"its Hf to an inhibitor's H": 3.2}, "height_of_its_Hf_above_the_undisturbed_layer's_highest_heavy_atom_Å": 2.5, "bader_charge_of_the_bound_molecule_e": 0.0, "binding_energy_eV": {"r²SCAN+rVV10": -0.83, "rev-vdW-DF2": -0.68, "optB88-vdW": -1.06, "spread": "0.38 eV (46%)"}, "vibrations": "estimated", "desorption": {"log10_rate_constant_per_second": {"r²SCAN+rVV10": [11.9, "at once", "at once"], "rev-vdW-DF2": ["at once", "at once", "at once"], "optB88-vdW": [9.2, 11.4, 12.8]}}}, "fastest_reaction_by_r²SCAN+rVV10_at_250_C": {"equation": "Hf(NEtMe)₄ → C₁₂H₃₁HfN₄* + H*, by C–H scission", "doubts": ["Some of these results are doubtful; see the notes after them."], "sort": "scission of one of its C–H bonds", "lengths_at_its_top_Å": {"C–H, parting": 1.57}, "barrier_eV": {"r²SCAN+rVV10": 1.25, "rev-vdW-DF2": 1.37, "optB88-vdW": 1.4, "spread": "0.15 eV (12%)"}, "reaction_energy_eV": {"r²SCAN+rVV10": -0.38, "rev-vdW-DF2": -0.04, "optB88-vdW": -0.31, "spread": "0.34 eV (89%)"}, "vibrations": "estimated", "log10_prefactor_per_second_at_250_C": 13.0, "notes_on_the_results": {"doubts": ["By r²SCAN+rVV10 at 250 °C its H could return within a second, so its rate holds only if that H is carried off.", "The search moved inhibitors by up to 2.8 Å across the face, and the energies include that. No barrier to those moves was calculated, so the layer may block more than this shows."]}}, "other_reactions": [{"equation": "Hf(NEtMe)₄ → Hf(NEtMe)₃* + NEtMe*, where the product has changes beyond this equation (1 C–H bond parted)", "doubts": ["Some of these results are doubtful; see the notes after them."], "r²SCAN+rVV10": {"reaction_energy_eV": 1.35}, "notes_on_the_results": {"doubts": ["Its saddle wasn't followed down to the reactants and the products.", "Its product is a neutral HfC₉H₂₅N₃ with no bond to the face or the layer, which could desorb. That wasn't calculated, so its rate isn't that of anything's staying, and leaves out any escape before that product falls back.", "The search moved inhibitors by up to 2.0 Å across the face, and the energies include that. No barrier to those moves was calculated, so the layer may block more than this shows.", "Other bonds changed too, or an inhibitor was pushed up, and the energies include that."]}}]}, "HfO₂": {"cell": "1.19 nm², with 139 atoms in the slab and its layer, 1×1 k-points and a cutoff of 540 eV", "not_searched": ["The clean face's reaction Hf(NEtMe)₄ → Hf(NEtMe)₃* + NEtMe* wasn't searched here."], "whole_molecule": {"held_by": "no bond or hydrogen bond, going by distances", "shortest_distances_Å": {"its Hf to an inhibitor's H": 3.19}, "height_of_its_Hf_above_the_undisturbed_layer's_highest_heavy_atom_Å": 0.7, "bader_charge_of_the_bound_molecule_e": 0.01, "binding_energy_eV": {"r²SCAN+rVV10": -1.03, "rev-vdW-DF2": -0.85, "optB88-vdW": -1.33, "HSE06-D3(BJ)": -1.14, "ωB97M-V": -1.18, "spread": "0.48 eV (47%)"}, "vibrations": "estimated", "desorption": {"log10_prefactor_per_second_at_250_C": 20.4, "log10_rate_constant_per_second": {"r²SCAN+rVV10": [9.6, 11.7, 13.0], "rev-vdW-DF2": [11.6, "at once", "at once"], "optB88-vdW": [6.0, 8.8, 10.6], "HSE06-D3(BJ)": [8.2, 10.5, 12.1], "ωB97M-V": [7.8, 10.2, 11.8], "spread": [5.6, null, null]}}}, "fastest_reaction_by_r²SCAN+rVV10_at_250_C": {"equation": "Hf(NEtMe)₄ → HfC₁₂H₃₂N₄(H)*, with what it took from the face in brackets", "doubts": ["Some of these results are doubtful; see the notes after them."], "sort": "a reaction in which the face's O–H bond parts", "lengths_at_its_top_Å": {"O–H, parting": 1.21, "N–H, forming": 1.32}, "barrier_eV": {"r²SCAN+rVV10": 0.54, "rev-vdW-DF2": 0.63, "optB88-vdW": 0.55, "HSE06-D3(BJ)": 0.59, "ωB97M-V": 0.53, "spread": "0.10 eV (19%)"}, "reaction_energy_eV": {"r²SCAN+rVV10": -0.72, "rev-vdW-DF2": -0.47, "optB88-vdW": -1.1, "HSE06-D3(BJ)": -0.77, "ωB97M-V": -0.98, "spread": "0.63 eV (88%)"}, "vibrations": "calculated and estimated", "log10_prefactor_per_second_at_250_C": 11.4, "notes_on_the_results": {"doubts": ["By r²SCAN+rVV10 at 250 °C its product mostly falls back, so its rate rests on the assumed further step, and would be higher if that is quicker.", "Its product has a HfC₁₂H₃₃N₄ with no bond to the face or the layer. Whether that would stay wasn't calculated."]}}, "other_reactions": [{"equation": "O–H* + Hf(NEtMe)₄ → O–Hf(NEtMe)₃* + HNEtMe", "doubts": ["Some of these results are doubtful; see the notes after them."], "notes_on_the_results": {"doubts": ["Its saddle wasn't followed down to the reactants and the products.", "The search drew one of the face's own O atoms 2.2 Å up, and the energies include that. No barrier to that was calculated.", "The search drew one of the face's own O atoms 2.1 Å up in the products, and the energies include that. No barrier to that was calculated.", "Other bonds changed too, or an inhibitor was pushed up, and the energies include that."]}}]}}, "precursor_on_a_layer_with_one_molecule_missing": {"Ru(0001)": {"note": "These take the layer as given, though r²SCAN+rVV10 doesn't show it to stay at 150 or 250 or 350 °C.", "cell": "1.57 nm², with 152 atoms in the slab and its layer, 2×2 k-points and a cutoff of 510 eV", "whole_molecule": {"held_by": "no bond or hydrogen bond, going by distances", "shortest_distances_Å": {"its H to the face's Ru": 2.53}, "height_of_its_Hf_above_the_undisturbed_layer's_highest_heavy_atom_Å": 1.0, "bader_charge_of_the_bound_molecule_e": -0.07, "binding_energy_eV": {"r²SCAN+rVV10": -1.43, "rev-vdW-DF2": -1.18, "optB88-vdW": -1.58, "spread": "0.40 eV (28%)"}, "vibrations": "estimated", "desorption": {"log10_prefactor_per_second_at_250_C": 20.4, "log10_rate_constant_per_second": {"r²SCAN+rVV10": [4.8, 7.8, 9.8], "rev-vdW-DF2": [7.7, 10.2, 11.8], "optB88-vdW": [3.0, 6.3, 8.6], "spread": [4.7, 3.9, 3.2]}}}, "fastest_reaction_by_r²SCAN+rVV10_at_250_C": {"equation": "Hf(NEtMe)₄ → C₁₂H₃₁HfN₄* + H*, by C–H scission", "doubts": ["Some of these results are doubtful; see the notes after them."], "sort": "scission of one of its C–H bonds", "lengths_at_its_top_Å": {"C–H, parting": 1.77}, "barrier_eV": {"r²SCAN+rVV10": 0.86, "rev-vdW-DF2": 0.86, "optB88-vdW": 0.96, "spread": "0.10 eV (12%)"}, "top_eV": {"r²SCAN+rVV10": -0.57, "rev-vdW-DF2": -0.32, "optB88-vdW": -0.62, "spread": "0.30 eV (53%)"}, "reaction_energy_eV": {"r²SCAN+rVV10": -1.43, "rev-vdW-DF2": -1.07, "optB88-vdW": -1.27, "spread": "0.36 eV (25%)"}, "vibrations": "estimated", "log10_prefactor_per_second_at_250_C": 13.5, "notes_on_the_results": {"doubts": ["By r²SCAN+rVV10 at 250 °C its H could return within a second, so its rate holds only if that H is carried off."]}}, "other_reactions": [{"equation": "Hf(NEtMe)₄ → Hf(NEtMe)₃* + NEtMe*", "doubts": ["Some of these results are doubtful; see the notes after them."], "r²SCAN+rVV10": {"top_eV": -0.18, "reaction_energy_eV": -0.94}, "notes_on_the_results": {"doubts": ["At 250 °C its product mostly falls back.", "Its saddle wasn't followed down to the reactants and the products."]}}]}, "HfO₂": {"cell": "1.19 nm², with 122 atoms in the slab and its layer, 1×1 k-points and a cutoff of 540 eV", "doubts": ["Some of these results are doubtful; see the notes after them."], "not_searched": ["The clean face's reaction Hf(NEtMe)₄ → Hf(NEtMe)₃* + NEtMe* wasn't searched here."], "whole_molecule": {"held_by": "hydrogen bonding of its N to the face's H", "shortest_distances_Å": {"its N to the face's H": 1.74}, "height_of_its_Hf_above_the_undisturbed_layer's_highest_heavy_atom_Å": -1.1, "bader_charge_of_the_bound_molecule_e": 0.08, "binding_energy_eV": {"r²SCAN+rVV10": -1.51, "rev-vdW-DF2": -1.26, "optB88-vdW": -1.85, "HSE06-D3(BJ)": -1.75, "ωB97M-V": -1.63, "spread": "0.59 eV (39%)"}, "vibrations": "estimated", "desorption": {"log10_prefactor_per_second_at_250_C": 20.4, "log10_rate_constant_per_second": {"r²SCAN+rVV10": [3.8, 7.0, 9.2], "rev-vdW-DF2": [6.7, 9.4, 11.1], "optB88-vdW": [-0.3, 3.7, 6.4], "HSE06-D3(BJ)": [1.0, 4.7, 7.2], "ωB97M-V": [2.3, 5.8, 8.1], "spread": [7.0, 5.7, 4.7]}}}, "fastest_reaction_by_r²SCAN+rVV10_at_250_C": {"equation": "O–H* + Hf(NEtMe)₄ → O–Hf(NEtMe)₃* + HNEtMe, where the product has changes beyond this equation (1 more N–H bond formed with the surface's H)", "doubts": ["Some of these results are doubtful; see the notes after them."], "sort": "exchange of its NEtMe with the face's O–H", "lengths_at_its_top_Å": {"O–H, parting": 1.22, "H–N, forming": 1.23, "Hf–O, forming": 2.25}, "barrier_eV": {"r²SCAN+rVV10": 0.03, "rev-vdW-DF2": 0.21, "optB88-vdW": 0.16, "HSE06-D3(BJ)": 0.13, "ωB97M-V": 0.08, "spread": "0.18 eV"}, "top_eV": {"r²SCAN+rVV10": -1.47, "rev-vdW-DF2": -1.06, "optB88-vdW": -1.69, "HSE06-D3(BJ)": -1.62, "ωB97M-V": -1.56, "spread": "0.63 eV (43%)"}, "reaction_energy_with_the_by_product_in_the_gas_eV": {"r²SCAN+rVV10": -2.46, "rev-vdW-DF2": -2.14, "optB88-vdW": -2.6, "HSE06-D3(BJ)": -2.68, "ωB97M-V": -2.59, "spread": "0.54 eV (22%)"}, "desorption_barrier_of_the_by_product_eV": "The products lie under 0.1 eV higher apart than where the path ended, which may be a strained state.", "vibrations": "estimated", "log10_prefactor_per_second_at_250_C": 9.6, "notes_on_the_results": {"doubts": ["Other bonds changed too, or an inhibitor was pushed up, and the energies include that."]}}, "other_reactions": [{"equation": "Hf(NEtMe)₄ → HfC₁₂H₃₂N₄(H)*, with what it took from the face in brackets", "doubts": ["Some of these results are doubtful; see the notes after them."], "r²SCAN+rVV10": {"top_eV": -1.43, "reaction_energy_eV": -1.53}, "notes_on_the_results": {"doubts": ["At 250 °C its product mostly falls back.", "Its product has a HfC₁₂H₃₃N₄ with no bond to the face or the layer. Whether that would stay wasn't calculated.", "Other bonds changed too, or an inhibitor was pushed up, and the energies include that."]}}], "notes_on_the_results": {"doubts": ["The bound precursor comes within 2.8 Å of its periodic image, so its energy includes that contact."]}}}, "comparison": {"about": "These are calculated steps on ideal slabs, and no forecast of whether or where a film grows, even where the methods agree. A rule that we built on such steps called 22 of 50 published cases of selective deposition rightly (44%), where always saying “no selectivity” gets 25. What follows comes from the same states as the rates above. The precursor's uptake is how often an empty site gains it for at least a second. Where the bound molecule stays that long, every collision is assumed to count, less any that a calculated saddle before that state turns back. Otherwise it's the collisions times the chance of its likeliest reaction that leaves its central atom there. It has a range where a product can fall back or carry that atom off, or where the whole molecule, if it ignored its neighbours, would fill most sites but leaves within a second, as the further step that uses that state up takes a second or no time. Where r²SCAN+rVV10 has a by-product leave within that second, its calculated exit is the further step, and gives no range. By our own criterion the inhibitor stays where a lone molecule takes the layer's form within 100 s at 100 Pa, and then can't return to the gas within a second. A form that loses an H to a metal, or an acidic one to a bare metallic nitride's N or a metal's adsorbed O (whose hop to the metal is assumed), stays instead unless it's over 0.2 eV uphill in free energy, with that H adsorbed or gone as H₂ at 0.1 Pa, and always where we lack the H's energy. The layer is then taken to be complete, unless heat removes one of its molecules, or takes one over the top of a scission on a metal (other than a β hydrogen's), within a second, which may only thin it, and the precursor then has no rate. Nor has it where a form that wouldn't last crosses such a top, or loses one of two fragments other than H, sooner than it returns to the gas. Otherwise, where no form stays the surface is taken to be clean, though a few molecules may still break there, and where only another form does, whose layer wasn't calculated, the precursor has no rate. A layer is full by our own cut-off on what a further molecule gains, and a missing molecule's site is as it was before the inhibitor came. Further bonds, cross-links and reactions of a molecule's leftover ligands are left out, and only a few sorts of loss were searched. A form that has given off a by-product is assumed not to return, though on a hydroxylated oxide it might, by taking a neighbouring OH's proton.", "the_inhibitor's_fate": {"Ru(0001)": {"note": "These leave out a possible way of decomposing, which wasn't searched.", "r²SCAN+rVV10": ["thins or decomposes", "thins or decomposes", "thins or decomposes"], "rev-vdW-DF2": ["thins or decomposes", "thins or decomposes", "thins or decomposes"], "optB88-vdW": ["thins or decomposes", "thins or decomposes", "thins or decomposes"]}, "HfO₂": {"r²SCAN+rVV10": ["stays", "stays", "stays"], "rev-vdW-DF2": ["stays", "stays", "stays"], "optB88-vdW": ["stays", "stays", "stays"], "HSE06-D3(BJ)": ["stays", "stays", "stays"], "ωB97M-V": ["stays", "stays", "stays"]}}, "log10_of_the_precursor's_uptake_on_Ru(0001)_over_that_on_HfO₂": {"without the inhibitor": {"r²SCAN+rVV10": [0.0, 0.0, 0.0], "rev-vdW-DF2": [0.0, 0.0, 0.0], "optB88-vdW": [0.0, 0.0, 0.0], "spread": [0.0, 0.0, 0.0]}}, "at_250_C": {"the inhibitor": "By r²SCAN+rVV10, on Ru(0001) the inhibitor thins or decomposes, and on HfO₂ it stays. On Ru(0001) heat breaks up a better-held molecule of the layer in very roughly 10^-11 s (C₆H₁₇N₂Si* → CH₂* + C₅H₁₅N₂Si*, -0.6 eV), though its fragments may rejoin. What that leaves can differ from the calculated gap. On Ru(0001) H₂O removes a better-held molecule of the layer in about 10^1 s (C₆H₁₇N₂Si* + H₂O → SiMe₂(NMe₂)₂ + OH*, +0.8 eV), which may only thin it, as it's crowded. What that leaves can differ from the calculated gap. On HfO₂ H₂O removes a better-held molecule of the layer in about 10^1 s (C₄H₁₂NOSi* + H₂O → C₄H₁₃NOSi + OH*, +1.0 eV). What that leaves can differ from the calculated gap. On HfO₂ one more molecule would still lower the free energy, by about 0.7 eV, so a real layer may be denser, and may block better. On HfO₂ each of its molecules keeps a reactive group on its Si, whose further reactions are left out. The film's own surface is like HfO₂, so in this model further doses of the inhibitor would fare on the film as they do there.", "without the inhibitor": "By r²SCAN+rVV10, on Ru(0001) the precursor binds by 3.9 eV and stays, and is assumed to be taken up at every collision, which is an upper limit, as any barrier on its way in is left out. On HfO₂ the precursor is taken up by reacting (O–H* + Hf(NEtMe)₄ → O–Hf(NEtMe)₃* + HNEtMe), at about 10^4 s⁻¹. Its calculated uptake is within tenfold on the two by all 3 methods. It's over 1 s⁻¹ on both by all 3 methods."}}, "run_times": {"about": "Measured hours of all the calculations that this pair draws on, most of which other records share. A card is a GPU.", "programs": ["dft", "dft", "PET-MAD-S 1.6.0", "simple-dftd3 1.7"], "r²SCAN+rVV10": {"core_hours": 2526.77}, "rev-vdW-DF2": {"core_hours": 282.39}, "optB88-vdW": {"core_hours": 253.56}, "HSE06-D3(BJ)": {"core_hours": 76.46, "card_hours": 0.3}, "ωB97M-V": {"core_hours": 307.95, "card_hours": 0.56}, "searches, and other runs": {"core_hours": 848.14, "card_hours": 0.41}}}